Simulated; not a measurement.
{"formula": "RbU(BO3)2", "space_group": "R-3", "property": "relaxed structure and formation energy", "method": {"name": "r²SCAN+U (U = 1 eV on uranium)", "program": "dft", "known_error": "On oxides and halides of Ce and uranium in our tests, it missed measured formation enthalpies by 0.04 eV per atom on average."}, "notes": ["The values with spin–orbit coupling rest on a further run, with no atom moved and the spins started along c. All the others leave it out.", "The hull is built from a list of measured and predicted phases of these elements, in the same method. Most of those were relaxed by a learned potential and then loosely by DFT, which in a few left the potential's cell as it was.", "The energies of the metals with a U, and of O₂, F₂ and Cl₂, each have a shift that is fitted to measured formation enthalpies.", "Our list of phases has no other structure of this formula, so none was compared.", "The moments on uranium are the spins alone, without the orbital moment, which opposes the spin and is usually as large or larger. The real moments on uranium, and their order, may be quite different, or they may vanish.", "Uranium has no stable isotope, so this crystal is radioactive.", "Its gap is called direct or indirect in the zone of the magnetic cell, which is twice as large as the crystal's primitive cell and folds its bands.", "The formation energy isn't corrected for spin–orbit coupling.", "In our tests on UO₂, CeO₂ and CeF₃, the gap in r²SCAN+U was about 1 to 3 eV too narrow (against the measured gaps in Chen and Kaltsoyannis, J. Phys. Chem. C 126, 11426, 2022; Lukens et al., Chemical Science, 2023; and Itoh et al., Journal of Luminescence, 2009).", "With spin–orbit coupling a gap in r²SCAN+U is usually too narrow, so it needn't be nearer the real one than the gap without.", "r²SCAN+U can choose the wrong magnetic order, or give one to a crystal that really has none."], "caution": "Some of these results are doubtful; see the notes after them.", "values": {"formation_energy_eV_per_atom": -2.926, "energy_above_hull_meV_per_atom": 12, "band_gap_eV": 2.63, "gap_is_direct": true, "least_direct_gap_eV": 2.63, "density_g_per_cm3": 4.93, "volume_Å3_per_atom": 14.87, "magnetic_order": "antiferromagnetic", "kind_of_order_is_decided_in_this_method": false, "net_moment_μB_per_formula_unit": 0.0, "band_gap_with_spin_orbit_eV": 2.41, "dimensions_of_bonding": 3, "is_polar": false, "nearest_neighbours_Å": {"B–O": 1.37, "U–O": 2.15, "Rb–O": 3.0}, "neighbours": {"Rb": "12 O (6 at 3.00 and 6 at 3.41 Å)", "U": "6 O at 2.15 Å [UO₆ octahedron]", "B": "3 O at 1.37 Å", "O": "1 B at 1.37 Å, 1 U at 2.15 Å and 2 Rb at 3.00 and 3.41 Å"}, "shortest_distances_of_other_pairs_Å": {"Rb–B": 3.56}, "lowest_mixture_of_other_formulas": [{"formula": "Rb5B19O31", "space_group": "C2/c", "share_of_atoms": 0.579, "formation_energy_eV_per_atom": -2.676, "structure_is_from": "the Materials Project"}, {"formula": "RbUO3", "space_group": "Pm-3m", "share_of_atoms": 0.237, "formation_energy_eV_per_atom": -3.158, "structure_is_from": "the Materials Project"}, {"formula": "U2O5", "space_group": "C2/c", "share_of_atoms": 0.184, "formation_energy_eV_per_atom": -3.477, "structure_is_by_analogy": true}], "energy_above_that_mixture_meV_per_atom": 12}, "structure": {"cell": {"a": 5.349, "c": 18.005}, "sites": [["Rb", "3a", 0, 0, 0], ["U", "3b", 0, 0, 0.5], ["B", "6c", 0, 0, 0.235], ["O", "18f", 0.0416, 0.4752, 0.9024]], "relaxed_in": "r²SCAN+U (U = 1 eV on uranium)", "before_relaxation": {"source": "a calculated one from the Alexandria database", "space_group": "R-3", "cell": {"a": 5.39, "c": 18.499}, "sites": [["Rb", "3a", 0, 0, 0], ["U", "3b", 0, 0, 0.5], ["B", "6c", 0, 0, 0.2334], ["O", "18f", 0.0407, 0.4802, 0.9009]]}}, "notes_on_the_results": {"notes": ["DFT reaches this structure both by itself and after a learned potential has taken the relaxation's first steps. No distortion of lower symmetry was looked for, except any that an order of spins or orbitals brings, so the crystal may be unstable against one.", "The lowest orders that were compared lie within 1 meV per magnetic atom of each other, so in this method the crystal would order only below about 10 K, if at all, unless other pairs of spins couple more strongly.", "Through its 6 O, U shares corners with 6 B. Through its 3 O, B shares corners with 3 U. That count leaves out Rb.", "The formation energy is relative to bcc Rb, uranium's fitted energy, α-rhombohedral B and O₂'s fitted energy.", "The magnetic order is undecided, since the lowest states are too close to rank with confidence.", "The gap depends on the order: in r²SCAN+U and on the same k-points, another state, with a net moment of 1.0 μB per formula unit, has a gap that is 0.20 eV narrower.", "Occupations of the f shells' natural orbitals, out of 1 for each spin, with U = 1 eV on uranium: U, majority 1.00, 0.22, 0.20 × 2, 0.09, 0.07 × 2 and minority 0.17, 0.16 × 2, 0.09, 0.07 × 2, 0.00. These 5f orbitals are found without spin–orbit coupling, which would mix them, so the real states are combinations of them.", "The electrons with a U may settle in several states, and this is the lowest that a search found in this cell."]}, "run_times": {"relaxation_and_ground_state": ["The learned potential PET-OMat, first guess at the structure, which DFT may not use (10 atoms): 11 s on 4 vCPUs (AMD EPYC).", "r²SCAN+U single point, 11 runs: from 5 s (10 atoms, 50 k-points, light settings) to 45 s (10 atoms, 245 k-points, spin-polarised) on 4 vCPUs (Intel Xeon), summing to 4.2 min.", "r²SCAN+U single point, 4 runs (spin-polarised): from 14 s (10 atoms, 288 k-points) to 64 s (20 atoms, 144 k-points) on 16 vCPUs (Intel Xeon), summing to 2.0 min.", "r²SCAN+U search for the lowest filling of the orbitals, 3 runs (spin-polarised, light settings): from 20 s (20 atoms, 12 k-points) to 34 s (10 atoms, 25 k-points) on 4 vCPUs (Intel Xeon), summing to 86 s.", "r²SCAN+U relaxation (10 atoms, 81 k-points, spin-polarised, 13 steps): 48 s on 16 vCPUs (Intel Xeon).", "r²SCAN+U relaxation (10 atoms, 50 k-points, spin-polarised, 5 steps): 40 s on 4 vCPUs (Intel Xeon).", "r²SCAN+U single point with band energies, 3 runs (20 atoms, spin-polarised): from 34 s (24 k-points, bands at 13 k-points) to 1.8 min (144 k-points, bands at 128 k-points) on 16 vCPUs, summing to 3.2 min.", "r²SCAN+U+SOC single point with band energies, 2 runs (20 atoms, 24 k-points): 1.8 min (bands at 13 k-points) and 12 min (with a search for the band edges over many further k-points) on 16 vCPUs.", "Together these used 5.6 vCPU-hours."]}}